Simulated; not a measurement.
{"formula": "SrZnV2O7", "space_group": "P2_1/c", "property": "refractive index and optical absorption", "method": {"name": "r²SCAN by independent particles, moved to HSE06's gap, without excitons, local fields, phonons or spin–orbit coupling", "program": "dft", "known_error": "In our tests on 54 crystals with direct gaps over 1.2 eV, it missed the refractive index measured below the gap by 3% on average, while Abbe numbers were about a quarter too high, and absorption near the edge was often only half the measured."}, "notes": ["The onsets share the error of HSE06's gap. In our tests on 35 oxides of early transition metals to which it gave over 4 eV, HSE06's gap was always wider than the measured one, mostly an edge of absorption, by 1.0 eV on average.", "Coordinates of k are in the reciprocal axes of the conventional cell.", "The remaining notes are on the crystal's structure and ground state.", "In our tests on thirteen oxides of pentavalent V, the gap in r²SCAN was from 13% narrower than the measured one to 30% wider, and more often wider."], "structure": {"cell": {"a": 7.443, "b": 6.67, "c": 13.38, "beta": 117.52}, "sites": [["Sr", "4e", 0.2281, 0.1494, 0.4766], ["Zn", "4e", 0.2093, 0.1088, 0.7329], ["V", "4e", 0.2177, 0.6553, 0.4614], ["V", "4e", 0.3059, 0.5895, 0.7204], ["O", "4e", 0.0168, 0.6789, 0.9202], ["O", "4e", 0.1696, 0.6978, 0.1938], ["O", "4e", 0.2004, 0.0278, 0.8703], ["O", "4e", 0.2283, 0.0872, 0.2819], ["O", "4e", 0.2541, 0.5068, 0.5805], ["O", "4e", 0.4146, 0.698, 0.9927], ["O", "4e", 0.4416, 0.132, 0.6999]], "relaxed_in": "r²SCAN", "starting_structure": "a calculated one from the Materials Project"}, "values": {"refractive_index_at_long_wavelengths": 2.01, "electronic_permittivity": 4.06, "refractive_index_at_589_nm": 2.07, "refractive_index_at_589_nm_by_polarisation": {"at 11° from c": 1.99, "at 16° from a": 2.08, "along b": 2.14}, "birefringence_at_long_wavelengths": 0.142, "birefringence_at_589_nm": 0.154, "abbe_number": 24, "onset_of_direct_absorption_at_1_per_μm_eV": 4.49, "onset_above_band_gap_eV": 0.07, "onset_of_direct_absorption_at_10_per_μm_eV": 4.69, "direct_absorption_at_589_nm_per_μm": 0, "efficiency_of_an_ideal_solar_cell_0.5_μm_thick_by_direct_absorption_percent": 0.0}, "ground_state": {"method": "r²SCAN", "program": "dft", "energy_above_hull_meV_per_atom": 0, "magnetic_order": "none"}, "notes_on_the_results": {"notes": ["Every transition is moved up by 1.21 eV, which makes the least direct gap 4.42 eV, as in HSE06. That is also its band gap, to within 0.02 eV.", "The transition across r²SCAN's least direct gap, at a point near k = (0.5, 0.08, 0), is weak: its Kane energy 2|p|²/m is 0.08 eV, as a mean over polarisations. That is summed over the 2 transitions within about 0.03 eV of the lowest. The first transition at that point whose mean Kane energy is 1 eV or more lies 1.46 eV higher.", "Some polarisation reaches 1 per μm at 4.44 eV, and at 4.63 eV all of them do, a spread of 0.18 eV. The first polarisation lies along b and the last at 12° from c, 90° apart.", "Up to 11 eV, the mean ε₂, smoothed, has peaks of 4.9 at 6.1 eV, 5.6 at 8.0 eV and 2.9 at 10.2 eV."]}, "run_times": {"this_property": ["HSE06 single point with band energies (44 atoms, 12 k-points, bands at 8 k-points): 1.9 min on 16 vCPUs (AMD EPYC).", "r²SCAN single point with independent-particle optics, 2 runs (44 atoms, 36 k-points): 32 s (1 k-point for the optics, 128 empty bands) and 14 min (188 empty bands) on 16 vCPUs (AMD EPYC).", "Together these used 4.3 vCPU-hours."]}}